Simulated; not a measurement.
{"subject": "Segregation of F to the coincidence interface of Cu(111) with O-terminated α-quartz SiO2(0001)", "series": ["Guests at the coincidence interface of Cu(111) with O-terminated α-quartz SiO2(0001), in which the guest changes", "F at the interfaces of Cu (fcc), in which the other material or the faces that meet changes"], "method": "Plane-wave PAW r²SCAN, at a cutoff of 570 eV, with no spin–orbit coupling, zero-point energy or entropy. The periodic cell has 138 sites and one guest for every 0.66 nm² of the interface, 8.8 Å from its images. Its size is fixed, and its second interface, whose atoms are held, is 14.3 Å away across the Cu. The learned potential PET-MAD proposed forms at the interface from 66 starts. r²SCAN relaxed 7 of those forms, mostly the likeliest to be lowest. The perfect crystal, in a cell of 108 sites, was searched likewise. The starts had the guest both on sites and in holes, and an atom that it replaces goes to the perfect crystal. A guest beside a vacancy wasn't tried, and a large one may lie lower there. Nor was it tried on the sites of the SiO2 or inside that, where it may lie lower. Relaxations ran to 0.015 eV/Å, looser than the program's default, on 6 k-points with a Gaussian smearing of 0.25 eV. Each energy is a single point on 36 k-points, at a smearing of 0.15 eV, with a search for lower electronic states, extrapolated to no smearing. In those the program solves a few k-points and interpolates to the rest, which isn't its default, and the search's trials take a coarser mesh. The other cells' meshes are about as dense. The other methods are such single points on r²SCAN's lowest structures, scaled to their own volume of Cu: PBEsol (510 eV, lengths × 0.9964) and RPBE (510 eV, lengths × 1.0269). Neighbours are an element's atoms up to 1.25 times as far as its nearest. A segregation energy is a form's energy less that of the guest's lowest form in the perfect crystal, so a negative one means that the interface binds it. Whether the guest would dissolve or precipitate isn't tested.", "known_errors": "In our tests on 6 cases at interfaces, twice the area moved the lowest segregation energy by 0.04 eV on average (8% of the mean size, and at most 0.11 eV), and the change in the work of separation by 0.07 eV on average (8% of the mean size, and at most 0.18 eV). Harder searches on other potentials found a form over 0.05 eV lower, in the bulk or at the interface, in none of 20 random cases, and on the faces in 4 of 20. None of those tests had a compound wire or SiO2. ", "lab_check": "Too few measurements could be compared to pass or fail our segregation energies at interfaces. Against the only one, a loosely measured enthalpy at Al's interface with Al₂O₃, r²SCAN bound the guest too weakly, by 57% of the measured size.", "clean_interface": {"method": "r²SCAN", "surface_cells_of_wire_and_partner": [4, 1], "angle_between_their_shortest_lattice_vectors_deg": 0.0, "wire_strain_percent": 0, "partner_principal_strains_percent": [2.8, 2.8], "wire_thickness_A": 14.3, "partner_thickness_A": 10.9, "wire_atoms_in_a_full_layer": 12, "wire_atoms_added_at_the_interface": 3, "wires_outer_layers": [{"atoms": 3, "spacing_from_the_partners_first_layer_A": 0.12}, {"atoms": 12, "spacing_from_the_partners_first_layer_A": 2.1}], "pairs_across_the_interface": {"Cu-O": {"shortest_A": 1.81, "within_2.38_A": {"pairs_per_nm2": 18.1, "mean_A": 1.93}}, "Cu-Si": {"shortest_A": 2.73, "within_2.92_A": {"pairs_per_nm2": 9.0, "mean_A": 2.76}}}, "work_of_separation_J_m2": 4.25, "parted_face": "The faces keep the interface's own arrangement or number of atoms, so they aren't both perfect.", "work_of_adhesion_against_a_perfect_face_J_m2": 3.77, "work_of_parting_one_layer_within_the_wire_J_m2": 3.17, "bonds_that_the_partners_bare_face_formed_A": {"O-O": [1.61, 1.61, 1.61]}, "found_by": "learned potentials' searches over translations and the number of the wire's atoms, with the lowest forms relaxed in r²SCAN. The orientation and termination were chosen, and the interface was kept sharp."}, "in_the_perfect_crystal": [{"form": "in place of Cu", "r²SCAN": {"site_without_the_guest": {"neighbours": "12 Cu at a mean 2.53 Å", "Voronoi_volume_A3": 11.4}, "guest_off_that_site_A": 0.41, "guest_to_neighbours_A": {"Cu": [2.27, 2.3, 2.31, 2.34, 2.56, 2.56, 2.62, 2.62, 2.81, 2.83, 2.84]}, "guest_Voronoi_volume_A3": 11.7, "largest_move_of_the_host_A": 0.05, "guest_Bader_charge_e": -0.75}}, {"form": "interstitial", "r²SCAN": {"nearest_site_of_the_clean_cell_A": 1.54, "guest_to_neighbours_A": {"Cu": [1.92, 1.92, 1.93, 1.93]}, "guest_Voronoi_volume_A3": 9.8, "largest_move_of_the_host_A": 0.38, "guest_Bader_charge_e": -0.76, "above_the_lowest_eV": 0.9}}], "at_the_interface": [{"form": "interstitial, 0.2 Å from the plane, towards the SiO2", "such_places_per_nm2": 4.52, "r²SCAN": {"nearest_site_of_the_clean_cell_A": 1.98, "guest_to_neighbours_A": {"Cu": [2.01, 2.01], "O": [2.65, 2.7, 2.87, 2.97, 3.1, 3.15, 3.24, 3.26]}, "guest_Voronoi_volume_A3": 12.6, "largest_move_of_the_host_A": 0.16, "guest_Bader_charge_e": -0.74, "segregation_energy_eV": -2.06}}, {"form": "in place of Cu, 0.2 Å from the plane", "such_places_per_nm2": 4.52, "r²SCAN": {"site_without_the_guest": {"neighbours": "10 Cu at a mean 2.50 Å and 4 O at a mean 3.39 Å", "Voronoi_volume_A3": 12.9}, "guest_off_that_site_A": 1.48, "guest_to_neighbours_A": {"Cu": [1.94, 2.13, 2.28]}, "guest_Voronoi_volume_A3": 14.2, "largest_move_of_the_host_A": 0.21, "guest_Bader_charge_e": -0.75, "segregation_energy_eV": -1.87}}, {"form": "off its site, 0.2 Å from the plane, with one Cu site left empty 1.6 Å away", "such_places_per_nm2": 4.52, "r²SCAN": {"site_without_the_guest": {"neighbours": "10 Cu at a mean 2.50 Å and 4 O at a mean 3.39 Å", "Voronoi_volume_A3": 12.8}, "guest_off_that_site_A": 1.57, "guest_to_neighbours_A": {"Cu": [1.93, 2.19, 2.24]}, "guest_Voronoi_volume_A3": 14.1, "largest_move_of_the_host_A": 0.26, "guest_Bader_charge_e": -0.76, "segregation_energy_eV": -1.86}}, {"form": "off its site, 0.2 Å from the plane, towards the SiO2, with one Cu site (the roomiest) left empty 2.7 Å away", "such_places_per_nm2": 4.52, "r²SCAN": {"site_without_the_guest": {"neighbours": "2 O at a mean 1.81 Å and 4 Cu at a mean 2.66 Å", "Voronoi_volume_A3": 13.3}, "guest_off_that_site_A": 2.69, "guest_to_neighbours_A": {"Cu": [1.95, 1.99], "O": [2.63, 2.68, 2.84, 2.85, 2.96, 3.11, 3.18, 3.22]}, "guest_Voronoi_volume_A3": 12.6, "largest_move_of_the_host_A": 0.63, "guest_Bader_charge_e": -0.73, "segregation_energy_eV": -1.77}}, {"form": "off its site, on the plane, with one Cu site left empty 2.2 Å away", "such_places_per_nm2": 4.52, "r²SCAN": {"site_without_the_guest": {"neighbours": "1 O at a mean 2.05 Å and 10 Cu at a mean 2.59 Å", "Voronoi_volume_A3": 11.9}, "guest_off_that_site_A": 2.23, "guest_to_neighbours_A": {"Cu": [1.94, 1.96]}, "guest_Voronoi_volume_A3": 14.2, "largest_move_of_the_host_A": 0.46, "guest_Bader_charge_e": -0.72, "segregation_energy_eV": -1.35}}, {"form": "off its site, on the plane, with one Cu site left empty 2.3 Å away", "such_places_per_nm2": 4.52, "r²SCAN": {"site_without_the_guest": {"neighbours": "1 O at a mean 2.03 Å and 10 Cu at a mean 2.58 Å", "Voronoi_volume_A3": 11.7}, "guest_off_that_site_A": 2.34, "guest_to_neighbours_A": {"Cu": [1.95, 1.97]}, "guest_Voronoi_volume_A3": 13.9, "largest_move_of_the_host_A": 0.44, "guest_Bader_charge_e": -0.73, "segregation_energy_eV": -1.3}}, {"form": "in place of Cu, 3.3 Å from the plane (the tightest site)", "such_places_per_nm2": 4.52, "r²SCAN": {"site_without_the_guest": {"neighbours": "12 Cu at a mean 2.52 Å", "Voronoi_volume_A3": 11.2}, "guest_off_that_site_A": 0.56, "guest_to_neighbours_A": {"Cu": [2.14, 2.16, 2.17, 2.59, 2.59, 2.62, 2.63, 2.66, 2.66]}, "guest_Voronoi_volume_A3": 11.4, "largest_move_of_the_host_A": 0.12, "guest_Bader_charge_e": -0.76, "segregation_energy_eV": -0.05}}], "lowest_form": {"segregation_energy_eV": {"r²SCAN": -2.06, "PBEsol": -2.07, "RPBE": -1.7}, "agreement": "The methods agree on the sign. In r²SCAN, PBEsol and RPBE the interface binds the guest. They span 0.37 eV, or 18% of the largest."}, "cohesion": {"method": "The cell is parted between its two materials by 13 Å of vacuum, with a dipole correction, and relaxed. The change in the work of separation is the guest's energy on the faces less that in its lowest form at the interface (Rice and Wang's measure), so a positive one strengthens it and a negative one embrittles it. This is ideal brittle parting, with no plasticity, and it matters only as far as the guest gathers there. r²SCAN relaxed 5 of the potential's forms on the faces. Places that would also send a loosely bound Cu atom of the face to the perfect crystal aren't counted. The two materials stay joined at the cell's second interface.", "lab_check": "This sort missed its lab check, of the sign of a guest's effect on adhesion. With the guest in the lowest form that counted on either face, r²SCAN (in some cases r²SCAN+rVV10) had the right sign in 12 of 13 cases where it lowers a measured adhesion, and in 6 of 11 where it raises one (3 of 11 before we found values on oxides' faces unsound, and stopped counting them). With the guest kept on the wire's face those were 9 of 13 and 9 of 11. Most of the measurements are loose, and a bare face can be far more reactive than a real one.", "doubts": ["The bare oxygen-rich face is far more reactive than a real one, and the lowest way of pairing its oxygens wasn't searched for.", "Some of these results are doubtful; see the notes after them."], "with_the_guest_on_the_face_of_the_wire": {"form": "added, 1.4 Å beyond the outermost plane of the face of Cu, which is only of adatoms", "r²SCAN": {"guest_to_neighbours_A": {"Cu": [2.05, 2.06, 2.06]}, "largest_move_of_the_host_A": 1.47, "guest_Bader_charge_e": -0.73, "change_in_work_function_eV": 0.53, "segregation_energy_eV": -3.03}, "change_in_work_of_separation_eV_per_guest": {"r²SCAN": -0.97, "PBEsol": -1.02, "RPBE": -1.07}, "at_this_coverage": {"r²SCAN": {"J_m2": -0.23, "percent_of_the_clean_work": -5.5}}, "agreement": "The methods agree on the sign. In r²SCAN, PBEsol and RPBE it lowers the work of this parting, which may not be the easiest. They span 0.10 eV, or 9% of the largest."}, "with_the_guest_on_the_face_of_the_other_material": "No value is given. That parting may be the easier one.", "notes_on_the_results": {"doubts": ["A form that counts on the faces moves three or more of the host's atoms by over 0.6 Å in this narrow cell, so its energy may depend on the coverage. ", "The clean Cu parts more easily within itself, so this isn't where the joint would break, and its own atoms may also gain by staying on the other face."]}}, "structure": {"about": "The lowest form at the interface, relaxed in r²SCAN, in Å, from the guest outwards. The interface is normal to z.", "cell": [[7.585, 4.379, 0.0], [-7.585, 4.379, 0.0], [0.928, 1.624, 25.148]], "atoms": "F 0.00 0.00 0.00; Cu -0.74 1.07 -1.54; Cu 0.55 -1.16 -1.55; Cu 1.89 1.11 -1.32; Cu 1.23 -2.25 0.57; O 2.20 1.29 0.69; Cu -1.40 2.20 0.57; Cu -2.02 -1.17 -1.32; O -2.27 -1.29 0.68; O -1.26 0.39 2.54; O 1.29 -0.36 2.65; Si 2.49 0.00 1.63; Si -2.55 -0.02 1.65; O 2.76 -1.26 0.66; O 0.20 3.07 0.67; O -0.36 -3.15 0.69; O -2.94 1.24 0.71; Si -0.06 -0.11 3.50; Cu 0.56 3.24 -1.31; Cu 3.09 -1.14 -1.32; Cu -0.70 -0.40 -3.51; Cu -0.70 -3.33 -1.30; Cu -3.24 1.07 -1.29; Cu 0.61 1.81 -3.43; Cu 1.87 -0.37 -3.44; Cu 1.83 -3.35 -1.53; Cu 3.76 2.18 0.57; Cu -1.94 1.79 -3.50; Cu 0.58 -2.58 -3.51; O -0.47 -1.52 4.19; O 3.83 0.35 2.49; O -3.76 -0.42 2.66; Si -0.03 4.34 1.64; Cu -1.91 -2.57 -3.43; Cu -3.18 -0.37 -3.43; O 0.18 1.03 4.60; Cu 4.37 1.03 -1.53; Cu -4.51 -1.10 -1.53; Cu 3.11 1.79 -3.51; Cu 3.14 -2.57 -3.43; O 2.06 2.86 4.21; Cu 0.60 0.34 -5.52; Cu 4.36 -0.40 -3.50; Si 1.11 2.14 5.31; Cu -1.93 0.34 -5.56; Cu -0.67 -1.85 -5.56; Cu 5.60 -1.11 -1.53; Si -1.41 -2.23 5.29; Si 5.00 -0.12 3.50; Cu -0.66 2.54 -5.53; Cu 1.87 -1.85 -5.53; Si -5.11 -0.14 3.50; Cu 1.86 2.53 -5.55; Cu 3.13 0.34 -5.56; O 4.58 -1.51 4.20; O -2.36 -1.12 5.97; Cu -3.19 -1.85 -5.52; O 2.68 -1.13 5.98; Cu -5.75 -0.40 -3.49; O -6.28 0.33 2.49; O -4.88 1.04 4.57; O 0.16 3.25 5.98; O 2.06 1.42 6.40; Cu 0.60 -4.04 -5.55; O 6.36 -0.39 2.67; Si -3.95 2.14 5.30; O 5.23 1.05 4.58; O -0.47 -2.96 6.38; Cu -4.45 0.34 -5.51; O -3.01 1.42 6.39; Cu 4.39 -1.85 -5.54; Si -2.53 0.04 7.09; Si 2.53 0.04 7.09; Cu -0.65 1.06 -7.59; Cu 0.61 -1.12 -7.60; Cu 6.93 -0.37 -3.44; O -1.10 0.30 7.79; Cu 1.87 1.06 -7.61; Cu 5.66 0.34 -5.51; Cu -1.92 -1.13 -7.61; Cu 0.61 3.26 -7.61; O 1.42 -0.43 8.17; Cu 3.14 -1.13 -7.61; Cu -3.19 1.06 -7.61; Cu -0.66 -3.32 -7.61; Si 0.00 4.43 7.09; Cu 1.88 -3.32 -7.59; O 3.96 0.29 7.79; Cu 4.41 1.06 -7.59; Cu -4.44 -1.12 -7.60; Si -0.01 -0.18 8.89; O -3.64 -0.43 8.16; O -1.10 3.96 8.17; Cu 5.67 -1.12 -7.60; Cu -0.65 -0.40 -9.67; O -0.49 -1.50 9.69; Cu 0.61 1.79 -9.67; Cu 1.88 -0.40 -9.68; O -6.15 0.30 7.79; Cu -1.91 1.79 -9.65; Cu 0.62 -2.59 -9.65; O 0.18 0.98 10.02; Cu -1.92 -2.59 -9.67; Cu -3.18 -0.40 -9.68; Si 5.05 -0.18 8.89; Si -5.07 -0.18 8.89; O 2.04 2.88 9.69; Cu 3.13 -2.59 -9.67; O -3.02 2.88 9.69; Cu 4.41 -0.40 -9.67; Cu -0.65 -4.78 -9.68; Cu -4.43 -2.59 -9.65; O -4.88 0.98 10.02; Cu -5.70 -0.40 -9.67; O 5.24 0.98 10.02; Cu -2.17 -1.65 11.05; Cu 0.36 2.72 11.05; Cu 1.57 0.44 11.40; Cu 2.89 -1.65 11.05; Cu -1.03 0.48 11.49; Cu 0.36 -1.74 11.42; Cu 0.61 0.33 -11.75; Cu -0.64 -1.88 -11.68; Cu -1.89 0.35 -11.73; Cu -2.17 2.64 11.42; Cu -3.49 0.44 11.40; Cu -0.66 2.49 -11.77; Cu 1.87 -1.89 -11.77; Cu 2.88 2.64 11.42; Cu 3.17 0.35 -11.74; Cu 4.02 0.48 11.49; Cu -3.19 -1.89 -11.77; Cu 0.64 -4.03 -11.73; Cu -4.44 0.33 -11.75; Cu -1.92 -4.05 -11.75; Cu 4.42 -1.88 -11.68; Cu -6.09 0.48 11.49; Cu -5.70 -1.88 -11.68; Cu 6.63 0.44 11.40"}, "run_times": ["relaxations with the learned potential PET-MAD, which propose the guest's sites, 4 runs (108 to 138 atoms): 140 to 573 s each on 16 vCPUs (AMD EPYC, Intel Xeon).", "r²SCAN relaxation, 16 runs (108 to 139 atoms): 110 to 3,291 s each on 8 vCPUs (AMD EPYC, Intel Xeon).", "r²SCAN single point, with a search for lower electronic states, in the DFT code, 5 runs (108 to 139 atoms): 37 to 78 s each on one H100.", "r²SCAN single point, with a search for lower electronic states, in the DFT code (109 atoms): 39 s on one H200.", "PBEsol stresses of the perfect crystal, for its lattice, in the DFT code (1 atoms): 4 s on 16 vCPUs (AMD EPYC).", "PBEsol single point, with a search for lower electronic states, in the DFT code, 7 runs (108 to 139 atoms): 25 to 42 s each on one H100.", "RPBE stresses of the perfect crystal, for its lattice, in the DFT code (1 atoms): 5 s on 16 vCPUs (AMD EPYC).", "RPBE single point, with a search for lower electronic states, in the DFT code, 7 runs (108 to 139 atoms): 25 to 55 s each on one H100.", "r²SCAN single point, with a search for lower electronic states, in the DFT code, 8 runs (138 to 139 atoms): 791 to 1,433 s each on 16 vCPUs (AMD EPYC, AMD EPYC 9755, Intel Xeon).", "r²SCAN relaxation, 9 runs (137 to 139 atoms): 14 to 21 s each on one H100."]}